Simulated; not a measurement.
{"formula": "Rb2ErInBr6", "space_group": "P2_1/c", "property": "orbital make-up of the electronic states", "method": {"name": "r²SCAN+rVV10, with Löwdin's projections of the states", "program": "our DFT code", "known_error": "In our tests on 61 crystals, our DFT code and VASP agreed within 0.05 eV on a centre and 1 point on a share nine times in ten, but another choice of orbitals often changes a share by 10 to 60% of itself, and typically moves a centre by 0.1 eV, or by 0.3 for an early metal's d and 0.7 for a metal's p."}, "notes": ["Our DFT code projects the states on free atoms' orbitals, made orthogonal by Löwdin's method, and our own script averages over energy, so counts and shares are approximate.", "A shell's centre is the mean energy of the middle 80% of its filled states, over all its element's atoms, and its marks are the means around their 10% and 90% points. Its count includes its share of the bonds, so a formally empty shell has one too.", "Energies are from the valence-band top, and states are counted down to −17 eV. A shell may have gaps between its marks, so its centre is a mean and needn't be a level. Weight in a distant band can pull a mark far out, and the centre too.", "The shares of the highest filled and the lowest empty state are means over any states that are degenerate with them. Those within 0.3 eV can differ, since a flatter band nearby can outweigh that state.", "The rest of the states lies in shells that aren't named, such as most elements' outer s, or in no orbital, as between the atoms. Most metals' empty p shells aren't projected on, so their neighbours' counts and shares take in part of that weight.", "The d shell of Er is wide enough to take in part of the neighbours' states, so its weight in the filled states can be too high.", "These states are calculated without spin–orbit coupling, which would split Br 4p, In 5p and Rb 4p.", "The remaining notes are on the crystal's structure and ground state.", "Er is calculated as trivalent, with its 4f electrons held in the core, so their moment and levels are left out. Its PAW file is pslibrary's, regenerated with an added f projector that was set by agreement with VASP.", "The gap in r²SCAN+rVV10 is usually too narrow, but the 4f levels that are left out, above all Pr's and Tb's, can really lie inside a wide gap, and make the real one narrower still."], "structure": {"cell": {"a": 7.559, "b": 8.506, "c": 13.249, "beta": 122.21}, "sites": [["Rb", "4e", 0.2919, 0.0926, 0.7481], ["Er", "2a", 0, 0, 0], ["In", "2d", 0.5, 0, 0.5], ["Br", "4e", 0.1143, 0.0366, 0.2338], ["Br", "4e", 0.2136, 0.7165, 0.058], ["Br", "4e", 0.3531, 0.1642, 0.0476]], "relaxed_in": "r²SCAN+rVV10", "starting_structure": "a calculated one from the Alexandria database"}, "values": {"filled_shells": {"Rb 4p": {"electrons_per_atom": 6.0, "centre_eV": -10.16, "lower_mark_eV": -10.2, "upper_mark_eV": -10.1}, "Er 5d": {"electrons_per_atom": 1.8, "centre_eV": null, "lower_mark_eV": null, "upper_mark_eV": -2.0}, "In 5s": {"electrons_per_atom": 1.9, "centre_eV": -2.25, "lower_mark_eV": -4.5, "upper_mark_eV": -0.1}, "In 5p": {"electrons_per_atom": 0.9, "centre_eV": null, "lower_mark_eV": null, "upper_mark_eV": -1.9}, "Br 4p": {"electrons_per_atom": 5.5, "centre_eV": -2.27, "lower_mark_eV": -3.4, "upper_mark_eV": -1.5}}, "shares_within_0.3_eV_of_the_valence_band_top_percent": {"Br 4p": 48, "In 5s": 45, "Er 5d": 3, "the rest": 4}, "shares_within_0.3_eV_of_the_conduction_band_bottom_percent": {"In 5p": 42, "Er 5d": 40, "Br 4p": 4, "the rest": 13}, "shares_of_the_highest_filled_state_percent": {"Br 4p": 52, "In 5s": 46, "the rest": 2}, "shares_of_the_lowest_empty_state_percent": {"In 5p": 44, "Er 5d": 34, "Br 4p": 3, "the rest": 19}}, "ground_state": {"method": "r²SCAN+rVV10", "program": "our DFT code", "energy_above_hull_meV_per_atom": 19, "magnetic_order_without_4f_moments": "none"}, "notes_on_the_results": {"notes": ["Part of Er 5d lies far down, among the s bands, which pull its lower mark down to −14.4 eV, and can pull its centre too, which comes out at −4.03 eV, so neither is given as a value.", "Part of In 5p lies far down, among the s bands, which pull its lower mark down to −14.4 eV, and can pull its centre too, which comes out at −4.78 eV, so neither is given as a value.", "The highest energy at which Rb 4p holds most of the states is −10.10 eV, and the next band begins 5.35 eV above that."]}, "run_times": {"this_property": ["Our DFT code, r²SCAN+rVV10 single point with density of states (20 atoms, 36 k-points, 280-point k-mesh for the density of states): 37 s on 16 vCPUs (AMD EPYC)."]}}